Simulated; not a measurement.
{"formula": "Sn(BF4)2", "space_group": "C2/m", "property": "effective masses", "method": {"name": "r²SCAN+rVV10 without spin–orbit coupling or phonons, as the bare bands' conductivity masses, averaged over each edge's carriers at 300 K", "program": "The DFT code and BoltzTraP2 26.3.1", "known_error": "In our tests against HSE06 with spin–orbit coupling, r²SCAN's mean masses were 8% off for the electrons of 12 semiconductors and 13% off for the holes of nine, which were mostly too light."}, "notes": ["A carrier's mass is the harmonic mean over directions.", "The distance to the next band is the least at one k-point, among the states within 0.1 eV of the edge.", "Spin–orbit coupling on its heavy atoms can change the masses markedly.", "Values are capped at 50 mₑ. A heavier mass is only rough, and the interpolation's noise can make it far too light.", "Coordinates of k are in the reciprocal axes of the conventional cell.", "The remaining notes are on the crystal's structure and ground state.", "The gap of a halide in r²SCAN+rVV10 is typically 25 to 35% too narrow, by our tests."], "structure": {"cell": {"a": 9.381, "b": 4.92, "c": 6.024, "beta": 113.25}, "sites": [["Sn", "2a", 0, 0, 0], ["B", "4i", 0.2057, 0, 0.6922], ["F", "4i", 0.1634, 0, 0.4424], ["F", "4i", 0.3686, 0, 0.8103], ["F", "8j", 0.1459, 0.2293, 0.7634]], "relaxed_in": "r²SCAN+rVV10", "starting_structure": "a calculated one from the Alexandria database"}, "values": {"electron_mass_mₑ": 1.3, "electron_masses_by_direction_mₑ": {"at 17° from [10−1]": 1.2, "along b": 1.2, "at 9° from [101]": 1.8}, "electron_density_of_states_mass_mₑ": 1.3, "effective_density_of_conduction_states_at_300_K_per_cm3": 3.8e+19, "conduction_bottom_at": "zone-boundary point k = (1, 0, 0)", "distance_to_the_next_conduction_band_eV": 1.29, "hole_mass_mₑ": 2.6, "hole_masses_by_direction_mₑ": {"at 2° from c": 1.7, "along b": 1.8, "at 2° from the normal to the bc plane": "over 50"}, "hole_density_of_states_mass_mₑ": 6.3, "effective_density_of_valence_states_at_300_K_per_cm3": 4e+20, "valence_top_at": "near k = (0.01, 0.52, −0.5)", "distance_to_the_next_valence_band_eV": 1.46}, "ground_state": {"method": "r²SCAN+rVV10", "program": "dft", "energy_above_hull_meV_per_atom": 0, "magnetic_order": "none"}, "notes_on_the_results": {"notes": ["Holes, whose edge lies at a point near k = (0.01, 0.52, −0.5): 1.68 mₑ at 2° from c, 1.80 along b and 59 at 2° from the normal to the bc plane, with a harmonic mean of 2.57. Their density-of-states mass, with all bands and valleys, is 6.35 mₑ. At the edge's own wavevector, the next band lies 1.56 eV lower. Among the states within 0.1 eV of the edge, that vertical distance falls to about 1.46 eV."]}, "run_times": {"this_property": ["r²SCAN+rVV10 single point with band energies, 5 runs (11 atoms, 72 k-points): from 6 s (bands at 134 k-points) to 10 s (bands at 320 k-points) on 16 vCPUs (AMD EPYC), summing to 38 s.", "r²SCAN+rVV10 single point with band energies (11 atoms, 72 k-points, bands at 1 k-point): 6 s on 4 vCPUs (AMD EPYC).", "BoltzTraP2, band interpolation and Boltzmann transport (11 atoms, 2 bands, 548 irreducible k-points): 8 s on 4 vCPUs (Intel Xeon).", "Together these used 11 vCPU-minutes."]}}